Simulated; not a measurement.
{"formula": "LiCu3TiS4", "space_group": "P-43m", "property": "formation and cohesive energy", "units": {"formation energy": "eV per atom", "cohesive energy": "eV per atom"}, "notes": ["These energies are for 0 K, without zero-point motion, and without spin–orbit coupling unless their method names it.", "The starting structure is a calculated one, made by putting other elements into a structure from the Materials Project or the Crystallography Open Database and relaxing it with the learned potential PET-OMat, with 9 atoms in the primitive cell.", "A method without structure_from relaxed the crystal itself. Its time sums all of its runs on this crystal, with any search of magnetic orders. A method with structure_from starts from that ground state, whose runs its time leaves out, and so does one with relaxed_again_from, which then relaxes the crystal by its own method. Runs on elements and free atoms, which many crystals share, are mostly left out too. Machines differ, so like runs' times can differ severalfold. K-points are counted before symmetry."], "calculated": {"the local density approximation": [{"method": "LDA", "program": "our DFT code", "notes": ["Its PAW files were made for PBE, and in tests two programs' LDA formation energies typically differed by 0.01 eV per atom, and by 0.02 in oxides."], "values": {"formation energy": -0.893}, "vCPU_hours": 0.091, "longest_run": "Our DFT code, LDA single point with band energies (9 atoms, 54 k-points, bands at 36 k-points): 17 s on 4 vCPUs (AMD EPYC)"}], "GGAs": [{"method": "BLYP", "program": "our DFT code", "values": {"formation energy": -0.926}, "vCPU_hours": 0.082, "longest_run": "Our DFT code, BLYP single point with band energies (9 atoms, 54 k-points, bands at 33 k-points): 13 s on 4 vCPUs (Intel Xeon)"}, {"method": "PBE", "program": "VASP 6.6.1", "values": {"formation energy": -0.85}}, {"method": "PBE", "program": "our DFT code", "values": {"formation energy": -0.852}, "vCPU_hours": 0.083, "longest_run": "Our DFT code, PBE single point with band energies (9 atoms, 54 k-points, bands at 56 k-points): 13 s on 4 vCPUs (Intel Xeon)"}, {"method": "PBEsol", "program": "our DFT code", "values": {"formation energy": -0.862}, "vCPU_hours": 0.1, "longest_run": "Our DFT code, PBEsol relaxation (9 atoms, 54 k-points, 5 steps): 18 s on 4 vCPUs (AMD EPYC)"}, {"method": "PBEsol", "program": "VASP 6.6.1", "values": {"formation energy": -0.861}}, {"method": "revPBE", "program": "our DFT code", "values": {"formation energy": -0.812}, "vCPU_hours": 0.092, "longest_run": "Our DFT code, revPBE relaxation (9 atoms, 54 k-points, 5 steps): 17 s on 4 vCPUs (AMD EPYC)"}, {"method": "RPBE", "program": "our DFT code", "values": {"formation energy": -0.81}, "vCPU_hours": 0.094, "longest_run": "Our DFT code, RPBE single point with band energies (9 atoms, 54 k-points, bands at 36 k-points): 20 s on 4 vCPUs (AMD EPYC)"}], "GGAs with dispersion forces": [{"method": "BEEF-vdW", "program": "VASP 6.6.1", "values": {"formation energy": -0.85}}, {"method": "optB86b-vdW", "program": "VASP 6.6.1", "values": {"formation energy": -0.875}}, {"method": "optB88-vdW", "program": "VASP 6.6.1", "values": {"formation energy": -0.915}}, {"method": "PBE+D3", "program": "our DFT code", "values": {"formation energy": -0.823}, "vCPU_hours": 0.087, "longest_run": "Our DFT code, PBE+D3 single point (9 atoms, 256 k-points): 13 s on 4 vCPUs (AMD EPYC)"}, {"method": "rev-vdW-DF2", "program": "VASP 6.6.1", "values": {"formation energy": -0.883}}, {"method": "revPBE+D3", "program": "our DFT code", "values": {"formation energy": -0.778}, "vCPU_hours": 0.08, "longest_run": "Our DFT code, revPBE+D3 relaxation (9 atoms, 54 k-points, 5 steps): 12 s on 4 vCPUs (Intel Xeon)"}, {"method": "rVV10", "program": "VASP 6.6.1", "values": {"formation energy": -0.862}}, {"method": "vdW-DF-cx", "program": "VASP 6.6.1", "values": {"formation energy": -0.859}}, {"method": "vdW-DF2", "program": "VASP 6.6.1", "values": {"formation energy": -0.944}}, {"method": "vdW-DF3-opt2", "program": "VASP 6.6.1", "values": {"formation energy": -0.886}}], "meta-GGAs": [{"method": "LAK", "program": "VASP 6.6.1", "values": {"formation energy": -1.007}, "notes_on_the_results": {"notes": ["Its formation energy is from bcc Li (space group Im-3m), fcc Cu (space group Fm-3m), ω-Ti (space group P6/mmm, ferrimagnetic in LAK, unlike the real metal; LAK puts this form 16 meV per atom lower than hcp Ti) and orthorhombic S₈ (space group Fddd)."]}}, {"method": "MS2", "program": "VASP 6.6.1", "values": {"formation energy": -0.83}}, {"method": "r²SCAN", "program": "our DFT code", "values": {"formation energy": -0.969, "cohesive energy": 4.28}, "vCPU_hours": 0.084, "longest_run": "Our DFT code, r²SCAN single point (9 atoms, 54 k-points, spin-polarised): 20 s on 4 vCPUs (Intel Xeon)", "notes_on_the_results": {"notes": ["Its formation energy is from bcc Li (space group Im-3m), fcc Cu (space group Fm-3m), ω-Ti (space group P6/mmm, lower in r²SCAN than its usual form) and orthorhombic S₈ (space group Fddd)."]}}, {"method": "r²SCAN", "program": "VASP 6.6.1", "values": {"formation energy": -0.976, "cohesive energy": 4.27}, "notes_on_the_results": {"notes": ["Its formation energy is from bcc Li (space group Im-3m), fcc Cu (space group Fm-3m), ω-Ti (space group P6/mmm, lower in r²SCAN than its usual form) and orthorhombic S₈ (space group Fddd)."]}}, {"method": "r²SCAN", "program": "ABINIT 10.8.3", "values": {"formation energy": -0.971}, "notes_on_the_results": {"notes": ["Its formation energy is from bcc Li (space group Im-3m), fcc Cu (space group Fm-3m), ω-Ti (space group P6/mmm, lower in r²SCAN than its usual form) and orthorhombic S₈ (space group Fddd)."]}}, {"method": "r²SCAN+D3", "program": "our DFT code", "values": {"formation energy": -0.95}, "vCPU_hours": 0.1, "longest_run": "Our DFT code, r²SCAN+D3 single point (9 atoms, 54 k-points, spin-polarised): 18 s on 4 vCPUs (Intel Xeon)"}, {"method": "r²SCAN+D4", "program": "our DFT code", "values": {"formation energy": -0.961}, "vCPU_hours": 0.13, "longest_run": "Our DFT code, r²SCAN+D4 single point with band energies (9 atoms, 54 k-points, bands at 36 k-points): 22 s on 4 vCPUs (AMD EPYC)"}, {"method": "r²SCAN+rVV10", "program": "our DFT code", "values": {"formation energy": -0.956, "cohesive energy": 4.43}, "vCPU_hours": 0.11, "longest_run": "Our DFT code, r²SCAN+rVV10 single point (9 atoms, 54 k-points, spin-polarised): 18 s on 4 vCPUs (Intel Xeon)", "notes_on_the_results": {"notes": ["Its formation energy is from bcc Li (space group Im-3m), fcc Cu (space group Fm-3m), ω-Ti (space group P6/mmm, lower in r²SCAN+rVV10 than its usual form) and orthorhombic S₈ (space group Fddd)."]}}, {"method": "SCAN", "program": "VASP 6.6.1", "values": {"formation energy": -0.97}, "notes_on_the_results": {"notes": ["Its formation energy is from bcc Li (space group Im-3m), fcc Cu (space group Fm-3m), ω-Ti (space group P6/mmm, ferrimagnetic in SCAN, unlike the real metal; SCAN puts this form 27 meV per atom lower than hcp Ti) and orthorhombic S₈ (space group Fddd)."]}}], "hybrid functionals": [{"method": "B3LYP", "program": "our DFT code", "values": {}, "vCPU_hours": 0.27, "longest_run": "Our DFT code, r²SCAN single point (9 atoms, 54 k-points, spin-polarised): 20 s on 4 vCPUs (Intel Xeon)"}, {"method": "HSE06", "program": "our DFT code", "values": {"formation energy": -0.984}, "vCPU_hours": 0.27, "longest_run": "Our DFT code, r²SCAN single point (9 atoms, 54 k-points, spin-polarised): 20 s on 4 vCPUs (Intel Xeon)", "notes_on_the_results": {"notes": ["Its formation energy is from bcc Li (space group Im-3m), fcc Cu (space group Fm-3m), ω-Ti (space group P6/mmm, ferrimagnetic in the lowest state that our search found in HSE06, unlike the real metal; HSE06 puts this form 38 meV per atom lower than hcp Ti) and orthorhombic S₈ (space group Fddd)."]}}, {"method": "HSE06+D3", "program": "our DFT code", "values": {"formation energy": -0.93}, "vCPU_hours": 0.29, "longest_run": "Our DFT code, HSE06+D3 relaxation (9 atoms, 32 k-points, 5 steps): 26 s on 16 vCPUs (AMD EPYC)", "notes_on_the_results": {"notes": ["Its formation energy is from bcc Li (space group Im-3m), fcc Cu (space group Fm-3m), ω-Ti (space group P6/mmm, ferrimagnetic in the lowest state that our search found in HSE06+D3, unlike the real metal; HSE06+D3 puts this form 37 meV per atom lower than hcp Ti) and orthorhombic S₈ (space group Fddd)."]}}, {"method": "HSEsol", "program": "our DFT code", "values": {"formation energy": -0.998}, "vCPU_hours": 0.59, "longest_run": "Our DFT code, HSEsol relaxation (9 atoms, 32 k-points, 4 steps): 77 s on 16 vCPUs (AMD EPYC)", "notes_on_the_results": {"notes": ["Its formation energy is from bcc Li (space group Im-3m), fcc Cu (space group Fm-3m), ω-Ti (space group P6/mmm, ferrimagnetic in the lowest state that our search found in HSEsol, unlike the real metal; HSEsol puts this form 27 meV per atom lower than hcp Ti) and orthorhombic S₈ (space group Fddd)."]}}, {"method": "PBE0", "program": "our DFT code", "values": {}, "vCPU_hours": 0.29, "longest_run": "Our DFT code, PBE0 relaxation (9 atoms, 32 k-points, 6 steps): 26 s on 16 vCPUs (AMD EPYC)"}, {"method": "r²SCAN0", "program": "our DFT code", "values": {}, "vCPU_hours": 0.28, "longest_run": "Our DFT code, r²SCAN0 relaxation (9 atoms, 32 k-points, 5 steps): 23 s on 16 vCPUs (AMD EPYC)"}, {"method": "r²SCANh", "program": "our DFT code", "values": {}, "vCPU_hours": 0.23, "longest_run": "Our DFT code, r²SCAN single point (9 atoms, 54 k-points, spin-polarised): 20 s on 4 vCPUs (Intel Xeon)"}]}, "without_a_value": [{"methods": ["AM05 in VASP"], "why": "It ran, and gave no value of this that we count. Its report says: Elemental S couldn't be calculated in AM05, so there is no formation energy."}, {"methods": ["revTPSS in VASP"], "why": "Our set-up doesn't run it."}, {"methods": ["r²SCAN-L in VASP"], "why": "Our set-up doesn't run it."}, {"methods": ["OFR2 in VASP"], "why": "Our set-up doesn't run it."}]}